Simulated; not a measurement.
{"formula": "RbCoNpS3", "space_group": "P2_1/m", "property": "Mössbauer parameters", "of": {"nucleus": "237Np"}, "method": {"name": "r²SCAN+rVV10", "program": "dft", "known_error": "In our tests its isomer shifts missed 6 measured ones by 6 mm/s on average, of a range of 92."}, "notes": ["The parameters are for atoms at rest. They are calculated with harder PAW data than usual. Velocities are for the γ ray of 59.54 keV. The coupling is eQVzz, for the ground level's tabulated quadrupole moment Q of +3886 mb (Stone, IAEA, INDC(NDS)-0833, 2021).", "The isomer shift is against NpAl₂, from the density at the nucleus by a straight line that is fitted to the measured shifts of 6 sites. So few sites, of which only one is in a metal, make the known error itself unsure. The one of Np(VI) was missed by 16 mm/s when it was left out of the fit. We haven't compared this nucleus's calculated couplings with measured ones.", "Spin–orbit coupling is left out, which can move the gradients at and beside Np. In our tests it moved some heavy elements' by next to nothing, and Bi's in Bi₂Se₃ by over half.", "The gradients are those of the magnetic state, whose order, uneven filling of the orbitals or slight distortion can give a site a gradient or an asymmetry that the structure's symmetry forbids.", "The remaining notes are on the crystal's structure and ground state.", "A partly filled 5f shell has several states in r²SCAN, and a calculation can end in one that is up to 0.1 eV per atom above the lowest, with another gap and another ranking of the magnetic orders.", "The ground state's moments on neptunium are the spins alone, without the orbital moments that spin–orbit coupling brings. The real moments on neptunium, and their order, may be quite different, or they may vanish.", "r²SCAN puts the filled 5f levels of neptunium too high and the empty ones too low, so the real gap may be much wider than r²SCAN's.", "r²SCAN+rVV10 can choose the wrong magnetic order, or give one to a crystal that really has none."], "caution": "The crystal's structure or ground state is in some doubt; see the notes after the results.", "values": {"sites": {"Np": {"isomer_shift_mm_per_s": 6, "quadrupole_coupling_mm_per_s": null}}}, "structure": {"cell": {"a": 9.014, "b": 3.956, "c": 9.221, "beta": 109}, "sites": [["Rb", "2e", 0.2057, 0.25, 0.2414], ["Co", "2e", 0.0765, 0.25, 0.5992], ["Np", "2e", 0.6789, 0.25, 0.1588], ["S", "2e", 0.1205, 0.25, 0.8581], ["S", "2e", 0.5365, 0.25, 0.8448], ["S", "2e", 0.8142, 0.25, 0.4653]], "relaxed_in": "r²SCAN+rVV10", "starting_structure": "a calculated one from the Alexandria database"}, "ground_state": {"method": "r²SCAN+rVV10", "program": "dft", "energy_above_hull_meV_per_atom": 18, "magnetic_order": "antiferromagnetic"}, "notes_on_the_results": {"notes": ["At Np the calculation gives a quadrupole coupling eQVzz of +25.49 mm/s, from Vzz = +13.0 at 49° to its shortest bond (to S) and η = 0.17, with Vzz in 10²¹ V/m².", "No quadrupole coupling is given as a value, since the f shell may be partly filled, and this calculation can't be relied on for which of its orbitals are filled.", "No hyperfine field is given, since at Np it usually comes mostly from the 5f electrons' orbital moment, which needs spin–orbit coupling.", "The remaining notes are on the crystal's structure and ground state.", "In its magnetic order, a distortion shifts atoms by up to 0.02 Å, which is averaged out in the structure that is given."]}, "run_times": {"this_property": ["r²SCAN+rVV10 single point with electric field gradients (24 atoms, 200 k-points, spin-polarised, 800 eV cutoff): 24 min on 32 vCPUs (Intel Xeon)."]}}